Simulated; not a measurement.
{"formula": "Ge2Te3", "space_group": "P-31m", "property": "surface energy and work function", "of": {"face": "(1 0 -1 1)", "termination": "Te, with Ge at 1.34 Å beneath it as cut"}, "method": {"name": "r²SCAN+rVV10 on a slab", "program": "dft", "known_error": "In our r²SCAN tests, work functions were 0.2 eV too low on average and up to 0.7 (37 faces of 16 crystals), and five elements' mean surface energies within 21% of measurement; compounds' are untested."}, "notes": ["The surface stress is rough: in our test on one face of a metal, it went from 0.8 to 1.9 N/m with the mesh and the thickness.", "Layers, chains or molecules can stay where the learned potential left them, with forces under the limit, so the outer atoms' moves are unsure.", "The cut isn't flat, but goes round some atoms.", "The cut breaks 6.2 Ge–Te (2.93 Å) bonds per nm², for the two new faces together.", "The slab is bare and stoichiometric. A learned potential (PET-OMat) chose its cut and starting positions, from which r²SCAN+rVV10 relaxed it. A reconstruction may have been missed, and no other thickness was tried.", "The values leave out spin–orbit coupling."], "structure": {"cell": {"a": 6.936, "c": 7.08}, "sites": [["Ge", "2c", "1/3", "2/3", 0], ["Ge", "2e", 0, 0, 0.1705], ["Te", "6k", 0.358, 0, 0.2683]], "relaxed_in": "r²SCAN+rVV10", "starting_structure": "a calculated one from the Alexandria database", "slab": {"atoms": 30, "thickness_A": 13.7, "surface_cell": {"a": 6.94, "b": 9.91, "gamma": 69.5}}}, "values": {"surface_energy_J_per_m2": 0.33, "work_function_eV": 4.72, "tensile_surface_stress_averaged_over_directions_N_per_m": 0.1, "outer_atoms_move_out_from_slab_middle_A": {"Te": -0.13}}, "ground_state": {"method": "r²SCAN+rVV10", "program": "dft", "energy_above_hull_meV_per_atom": 19, "magnetic_order": "none"}, "notes_on_the_results": {"notes": ["Another cut of this face gives 0.4 J/m²."]}, "run_times": {"this_property": ["The learned potential PET-OMat, first guess at the structure, which DFT may not use (10 atoms): 8 s on 4 vCPUs (AMD EPYC).", "The learned potential PET-OMat, screening and relaxations of candidate slabs, 3 runs (at most 112 atoms): from 98 s (1 face) to 7.5 min (13 faces) on 16 vCPUs (AMD EPYC), summing to 11 min.", "r²SCAN+rVV10 relaxation in a fixed cell, 5 runs (cell with vacuum): from 18 s (20 atoms, 36 k-points, 6 steps) to 1.8 min (30 atoms, 36 k-points, 11 steps) on 16 vCPUs (AMD EPYC), summing to 5.4 min.", "r²SCAN+rVV10 single point, 8 runs: from 10 s (20 atoms, 64 k-points, cell with vacuum) to 62 s (30 atoms, 64 k-points, cell with vacuum) on 16 vCPUs (AMD EPYC), summing to 5.0 min.", "Together these used 5.7 vCPU-hours.", "These runs were for 5 cuts of its faces together."]}}